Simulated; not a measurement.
{"material": "amorphous SiO₂/largely crystalline HfO₂ with an oxide layer of 50% Tb and 50% W", "family": "dipole layers between amorphous silica and largely crystalline hafnia", "design": {"dopant": "W", "codopant": "Tb", "share": 50}, "added_cations_1e14_per_cm2": {"Tb": 3.63, "W": 3.63}, "method": "Learned potentials made this structure. NEP89 quenched the two films, and PET-MAD relaxed them, and then, with every mass set to 25 u, melted the middle of the stack at 5000 K, held it at 3200 K for 4.5 ps, cooled it to 1400 K in 9 ps and then to 100 K, and relaxed it. r²SCAN in our DFT code at 500 eV (PAW, Γ point, dipole correction) then relaxed it for up to 12 steps, towards 0.12 eV/Å. Atoms tagged 0 stayed where the potentials put them, and those tagged 2 moved as one body. The undoped stacks' and crystalline oxides' values were calculated beforehand in our DFT code, with the same PAW files. A threshold shift is the vacuum step of a blank, which is the same stack with a layer of HfO₂, less this stack's. The learned potential is poor for open 4f shells, so it melted Y in place of Tb, and only the DFT relaxation tells the two apart. There Tb is trivalent, with its 4f electrons held in the core, so their levels are left out of the gap.", "check_against_measurements": "This method missed its check: for six elements, differences between mean shifts were 0.32 V off, where 0.25 was allowed and predicting no change gives 0.44. That supports a large change's direction, and not its size. The other quantities are unchecked. No measured shift was compared for Tb. No measured shift was compared for W.", "limits": "There is no silicon channel, gate metal or fixed charge, and the layer was put at the interface by hand. The potentials have no explicit long-range electrostatics. PET-MAD's energies favour large dipoles more than r²SCAN's do, so it probably exaggerates differences between layers. The slab's free faces can set its gap. The melt's height is fixed by an assumed volume for each oxide, which the added thickness mostly repeats.", "note": "This is one small glass. Its step scatters from glass to glass by 0.6 to 1.2 V, depending on the layer, so only the mean of many is a prediction. A state's shares are as our DFT code divides it among the atoms, and another division would give other shares.", "caution": "Some of these results are doubtful; see the notes after them.", "zero_of_the_shifts": "The blank only adds HfO₂ to HfO₂, which should shift nothing, yet its vacuum step lies 0.26 ± 0.05 V from that of the stack with no layer, for an unknown cause. So the zero of these shifts is unsure by about that much, and those from the blank were mostly more negative than the measured ones. This layer's mean shift is negative from the blank and positive from the stack with no layer, so the calculation doesn't show which way it moves a threshold.", "threshold_shift_of_all_cells_V": {"mean": -0.208, "standard_error": 0.063, "cells": 125, "mean_from_the_stack_with_no_layer": 0.048}, "r2SCAN": {"vacuum_step_hafnia_less_silica_eV": -1.556, "slab_gap_eV": 3.035, "highest_filled_state_shares": {"Si": 0.0, "O": 0.95, "Hf": 0.03, "Tb": 0.01, "W": 0.0}, "lowest_empty_state_shares": {"Si": 0.01, "O": 0.39, "Hf": 0.03, "Tb": 0.02, "W": 0.54}, "threshold_shift_V": -0.536, "largest_force_left_eV_per_angstrom": 0.087, "dopants": {"Tb": {"effective_coordination_number": 4.91, "oxygen_bond_angstrom": 2.273, "share_of_its_oxygens_on_Si": 0.2, "share_of_its_oxygens_on_Hf": 0.3}, "W": {"effective_coordination_number": 4.55, "oxygen_bond_angstrom": 1.837, "share_of_its_oxygens_on_Si": 0.2, "share_of_its_oxygens_on_Hf": 0.3}}, "Si_O_Si_bridges": 46, "oxygens_on_one_Si": 5, "O_O_bonds": 0}, "structure_from_the_learned_potentials": {"cell_angstrom": [10.5, 10.5, 30.0], "elements": "Si O Si Si Si O O O O Si O O Si O O O O O Si O O Si O O Si Si O Si O Si O O O O Si O O Si O Si O O O Si Si O Si Si Si O Si O O O Si O O O O O O O O Si O O O O O Si O O O Hf Hf Hf Hf Hf Hf O Hf O Hf O O O O O Hf Hf O O O O Hf O O O Hf O O O O O Hf O O O O Hf Hf Hf Hf O O O O O O O O Hf O Hf O O O Hf O O O O Hf O O O O Hf O Hf O O Hf O O O Tb O O O O W O O W Tb O W O O O O O Tb W O O Tb O O", "tags": "11110110001110111110001100100110001001000111100100111100011001000011011112122121111121212221122221111212121121221211221111211221112211222222122211111111111111111111111111", "positions_angstrom": [[9.657, 8.545, 11.65], [0.62, 8.851, 12.289], [6.876, 7.873, 12.118], [2.226, 7.164, 9.508], [8.864, 7.868, 6.376], [9.799, 2.14, 11.972], [1.248, 5.984, 10.063], [5.533, 2.681, 6.714], [7.373, 4.471, 6.074], [2.384, 2.802, 8.929], [3.175, 9.845, 12.608], [9.514, 4.448, 10.327], [4.939, 3.568, 11.06], [10.433, 10.126, 8.604], [4.899, 10.334, 10.62], [8.686, 1.434, 9.698], [9.465, 7.899, 10.138], [3.112, 1.483, 9.578], [8.05, 7.474, 9.453], [9.747, 3.645, 5.425], [7.304, 3.575, 8.518], [9.928, 2.061, 5.805], [8.395, 8.344, 12.741], [9.961, 6.458, 12.095], [4.35, 5.27, 8.833], [6.373, 3.944, 7.224], [2.602, 8.088, 10.793], [0.784, 9.171, 7.592], [3.167, 4.187, 8.714], [0.145, 5.365, 11.115], [0.984, 4.412, 12.154], [6.188, 0.344, 5.695], [8.029, 0.079, 7.54], [1.421, 7.861, 8.278], [1.828, 3.102, 11.683], [2.064, 2.247, 7.466], [4.922, 0.519, 8.047], [6.317, 2.02, 12.963], [10.311, 8.581, 6.455], [8.949, 4.845, 6.206], [3.718, 6.763, 8.913], [6.821, 6.408, 12.723], [9.292, 10.103, 11.304], [8.503, 4.598, 9.065], [4.637, 1.012, 9.555], [1.906, 10.106, 6.909], [2.13, 1.106, 6.332], [8.804, 1.094, 11.273], [5.07, 1.144, 6.547], [5.334, 5.141, 7.565], [4.736, 10.106, 12.207], [5.734, 8.918, 12.662], [5.406, 2.347, 10.075], [7.67, 5.916, 9.462], [7.746, 10.481, 5.934], [3.649, 1.097, 5.749], [9.071, 6.394, 5.701], [5.088, 4.95, 10.253], [5.911, 3.452, 12.349], [9.815, 1.931, 7.434], [0.899, 1.515, 5.334], [5.045, 0.976, 13.08], [9.45, 4.824, 7.763], [9.256, 0.728, 8.373], [8.181, 7.773, 7.861], [7.981, 8.925, 5.495], [0.876, 2.435, 15.196], [7.374, 1.238, 12.05], [8.751, 1.072, 5.217], [2.197, 8.558, 12.286], [6.938, 8.107, 10.482], [1.296, 2.961, 10.119], [1.67, 0.97, 21.018], [7.038, 9.092, 24.354], [3.543, 5.15, 20.653], [8.788, 6.508, 23.255], [5.286, 1.256, 23.252], [1.752, 2.225, 19.004], [5.286, 6.506, 23.256], [5.083, 3.904, 20.345], [6.883, 5.102, 20.582], [8.896, 0.972, 20.997], [8.757, 1.912, 19.122], [2.062, 9.436, 15.445], [1.785, 10.387, 24.723], [7.458, 3.247, 19.911], [0.041, 5.1, 22.775], [1.801, 6.274, 21.134], [0.038, 9.095, 24.354], [1.786, 6.506, 23.259], [0.034, 10.349, 22.77], [2.755, 9.332, 18.784], [2.025, 3.756, 20.577], [3.535, 10.344, 22.768], [0.037, 3.843, 24.356], [7.038, 2.37, 22.964], [1.785, 2.693, 24.78], [5.31, 6.248, 21.162], [8.993, 7.398, 19.378], [9.186, 1.023, 14.346], [0.083, 0.782, 18.89], [8.788, 7.944, 24.782], [10.223, 3.28, 19.473], [5.286, 10.385, 24.725], [6.868, 9.979, 20.739], [0.038, 7.625, 22.964], [2.068, 1.079, 17.169], [8.786, 5.973, 21.043], [8.785, 10.386, 24.729], [3.448, 10.146, 20.549], [8.788, 1.257, 23.254], [3.537, 9.093, 24.353], [0.113, 10.117, 20.671], [1.787, 7.946, 24.783], [2.316, 3.67, 17.9], [5.176, 9.079, 20.466], [7.039, 10.343, 22.769], [3.536, 7.619, 22.967], [5.484, 6.265, 16.822], [1.812, 8.884, 21.003], [3.657, 1.404, 19.365], [5.52, 2.162, 19.527], [0.036, 2.377, 22.961], [1.131, 9.84, 17.384], [0.15, 6.201, 19.189], [7.038, 7.619, 22.965], [8.784, 5.135, 24.726], [1.861, 7.543, 19.34], [0.074, 7.1, 14.903], [5.934, 0.343, 16.212], [5.287, 2.693, 24.778], [3.533, 5.092, 22.773], [0.271, 4.826, 20.642], [3.318, 6.141, 18.934], [7.034, 5.093, 22.77], [3.536, 2.37, 22.965], [5.285, 5.134, 24.728], [3.536, 3.841, 24.356], [8.788, 2.694, 24.782], [1.784, 1.258, 23.251], [9.921, 9.901, 16.492], [5.287, 7.944, 24.779], [7.037, 3.841, 24.354], [1.787, 5.136, 24.735], [6.845, 2.355, 14.475], [8.582, 8.833, 20.698], [8.133, 9.886, 15.667], [2.469, 7.566, 13.533], [1.61, 2.032, 12.905], [4.402, 2.604, 15.561], [8.146, 5.403, 16.201], [1.737, 7.499, 15.315], [7.378, 6.091, 18.85], [6.979, 0.697, 19.131], [6.156, 2.086, 16.197], [2.67, 1.237, 15.052], [1.513, 7.716, 17.19], [10.187, 2.395, 13.838], [8.014, 8.212, 17.756], [9.287, 3.904, 14.037], [7.413, 7.761, 15.334], [5.533, 3.114, 17.673], [3.428, 3.394, 11.611], [3.801, 4.714, 16.973], [7.19, 6.719, 16.852], [2.705, 6.024, 15.607], [0.091, 8.743, 19.082], [8.654, 6.131, 13.892], [5.408, 1.034, 21.21], [7.826, 2.048, 17.06]]}, "structure_after_r2SCAN": {"cell_angstrom": [10.5, 10.5, 30.0], "elements": "Si O Si Si Si O O O O Si O O Si O O O O O Si O O Si O O Si Si O Si O Si O O O O Si O O Si O Si O O O Si Si O Si Si Si O Si O O O Si O O O O O O O O Si O O O O O Si O O O Hf Hf Hf Hf Hf Hf O Hf O Hf O O O O O Hf Hf O O O O Hf O O O Hf O O O O O Hf O O O O Hf Hf Hf Hf O O O O O O O O Hf O Hf O O O Hf O O O O Hf O O O O Hf O Hf O O Hf O O O Tb O O O O W O O W Tb O W O O O O O Tb W O O Tb O O", "tags": "11110110001110111110001100100110001001000111100100111100011001000011011112122121111121212221122221111212121121221211221111211221112211222222122211111111111111111111111111", "positions_angstrom": [[9.695, 8.38, 11.696], [0.639, 8.776, 12.373], [6.892, 7.801, 12.086], [2.233, 7.174, 9.492], [8.864, 7.868, 6.376], [9.838, 2.022, 11.906], [1.276, 5.985, 10.054], [5.533, 2.681, 6.714], [7.373, 4.471, 6.074], [2.384, 2.802, 8.929], [3.205, 9.702, 12.713], [9.513, 4.454, 10.323], [4.939, 3.544, 11.043], [10.433, 10.126, 8.604], [4.812, 10.253, 10.598], [8.671, 1.353, 9.715], [9.499, 7.858, 10.119], [3.083, 1.469, 9.59], [8.079, 7.468, 9.442], [9.747, 3.645, 5.425], [7.304, 3.575, 8.518], [9.928, 2.061, 5.805], [8.386, 8.272, 12.827], [9.948, 6.492, 12.036], [4.35, 5.27, 8.833], [6.373, 3.944, 7.224], [2.581, 8.14, 10.748], [0.784, 9.171, 7.592], [3.167, 4.187, 8.714], [0.157, 5.372, 11.079], [0.978, 4.423, 12.132], [6.188, 0.344, 5.695], [8.029, 0.079, 7.54], [1.421, 7.861, 8.278], [1.825, 3.119, 11.646], [2.064, 2.247, 7.466], [4.922, 0.519, 8.047], [6.323, 1.943, 12.894], [10.311, 8.581, 6.455], [8.949, 4.845, 6.206], [3.718, 6.763, 8.913], [6.83, 6.3, 12.565], [9.293, 9.964, 11.354], [8.497, 4.599, 9.06], [4.6, 0.973, 9.557], [1.906, 10.106, 6.909], [2.13, 1.106, 6.332], [8.823, 0.959, 11.27], [5.07, 1.144, 6.547], [5.334, 5.141, 7.565], [4.734, 10.016, 12.187], [5.76, 8.85, 12.651], [5.387, 2.292, 10.085], [7.665, 5.917, 9.457], [7.746, 10.481, 5.934], [3.649, 1.097, 5.749], [9.071, 6.394, 5.701], [5.109, 4.921, 10.232], [5.921, 3.393, 12.323], [9.815, 1.931, 7.434], [0.899, 1.515, 5.334], [5.046, 0.904, 13.007], [9.45, 4.824, 7.763], [9.256, 0.728, 8.373], [8.181, 7.773, 7.861], [7.981, 8.925, 5.495], [0.958, 2.054, 15.132], [7.373, 1.135, 12.005], [8.751, 1.072, 5.217], [2.207, 8.435, 12.292], [6.99, 8.13, 10.477], [1.282, 2.987, 10.092], [1.711, 0.346, 20.811], [7.089, 8.434, 24.135], [3.596, 4.548, 20.436], [8.839, 5.849, 23.036], [5.336, 0.598, 23.034], [1.796, 1.631, 18.806], [5.336, 5.847, 23.038], [5.124, 3.272, 20.207], [6.925, 4.463, 20.388], [8.935, 0.343, 20.792], [8.802, 1.328, 18.924], [2.029, 8.925, 15.278], [1.835, 9.728, 24.505], [7.506, 2.617, 19.765], [0.092, 4.441, 22.557], [1.854, 5.662, 20.916], [0.088, 8.436, 24.136], [1.836, 5.848, 23.041], [0.084, 9.69, 22.552], [2.744, 8.763, 18.564], [2.084, 3.153, 20.363], [3.585, 9.685, 22.55], [0.088, 3.184, 24.138], [7.088, 1.711, 22.746], [1.835, 2.034, 24.562], [5.352, 5.631, 20.946], [9.023, 6.774, 19.224], [9.246, 0.779, 14.175], [0.107, 0.173, 18.689], [8.838, 7.285, 24.563], [10.282, 2.67, 19.28], [5.336, 9.726, 24.507], [6.913, 9.36, 20.493], [0.088, 6.966, 22.746], [2.065, 0.495, 16.997], [8.845, 5.336, 20.845], [8.835, 9.727, 24.511], [3.487, 9.531, 20.309], [8.838, 0.598, 23.036], [3.588, 8.434, 24.134], [0.144, 9.498, 20.461], [1.837, 7.288, 24.564], [2.363, 3.086, 17.71], [5.22, 8.471, 20.2], [7.089, 9.684, 22.55], [3.586, 6.96, 22.749], [5.402, 5.901, 16.72], [1.852, 8.256, 20.782], [3.702, 0.806, 19.162], [5.565, 1.561, 19.338], [0.087, 1.718, 22.743], [1.052, 9.275, 17.176], [0.197, 5.591, 18.975], [7.088, 6.961, 22.747], [8.834, 4.476, 24.508], [1.89, 6.942, 19.11], [0.072, 6.651, 14.698], [6.176, -0.045, 15.843], [5.337, 2.034, 24.56], [3.583, 4.433, 22.554], [0.331, 4.219, 20.425], [3.34, 5.534, 18.712], [7.085, 4.435, 22.552], [3.586, 1.711, 22.747], [5.335, 4.475, 24.51], [3.586, 3.182, 24.138], [8.839, 2.035, 24.564], [1.834, 0.6, 23.032], [9.843, 9.358, 16.249], [5.338, 7.285, 24.561], [7.087, 3.182, 24.136], [1.837, 4.477, 24.517], [6.896, 2.286, 14.385], [8.636, 8.206, 20.548], [8.209, 9.442, 15.059], [2.507, 7.237, 13.327], [1.626, 1.989, 12.801], [4.453, 2.136, 15.474], [8.009, 4.916, 16.016], [1.747, 6.999, 15.098], [7.407, 5.437, 18.669], [7.03, 0.108, 18.902], [6.282, 1.706, 16.044], [2.732, 0.783, 14.947], [1.516, 7.156, 16.97], [10.278, 2.172, 13.776], [7.967, 7.635, 17.737], [9.411, 3.686, 14.032], [7.421, 7.304, 15.25], [5.586, 2.622, 17.557], [3.422, 3.422, 11.583], [3.804, 4.2, 16.743], [7.129, 6.247, 16.76], [2.682, 5.49, 15.305], [0.097, 8.132, 18.872], [8.578, 5.819, 13.842], [5.466, 0.394, 20.993], [7.903, 1.696, 16.938]]}, "notes_on_the_results": {"known_limit": "Where our DFT code holds a lanthanide's 4f shell in the core, it uses pslibrary's PAW files with an added f projector. That projector was set by agreement with VASP, so a repeat in VASP isn't wholly independent. "}, "run_times": ["melt and quench of 2 cells with the learned potential PET-MAD, 64 runs (170 atoms): 2,822 to 5,839 s each on 4 vCPUs (AMD EPYC, Intel Xeon).", "r²SCAN relaxation in our DFT code, 128 runs (170 atoms): 163 to 1,241 s each on 16 vCPUs (AMD EPYC, Intel Xeon).", "HSE06 single point in our DFT code, 3 runs (170 atoms): 606 to 1,069 s each on 16 vCPUs (AMD EPYC, Intel Xeon)."]}